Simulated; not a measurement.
{"formula": "CoSi2", "space_group": "Fm-3m", "property": "the elastic constants, and the bulk, shear and Young's moduli, in a hybrid", "method": {"name": "small strains in a hybrid, starting from the crystal as relaxed in B3LYP", "program": "dft", "run_in": "B3LYP", "as_run": ["The DFT code strained the relaxed crystal in B3LYP. Its stresses are corrected for a coarse k-mesh by runs of r²SCAN. r²SCAN has next to no gap there, so that correction is rough. With unscreened exchange a metal's shear constants may be further off."], "in_general": "The crystal is strained slightly along each independent direction, in the hybrid that relaxed it and its own magnetic order. Each cell's atoms are relaxed on a coarse k-mesh, and r²SCAN's change of stress on a fine one corrects for that, except in a magnetic or correlated insulator, or where a strain nearly closes r²SCAN's gap. The moduli are Hill's means at 0 K. The DFT code relaxes the crystal and each strained cell's atoms, and gives the stresses. Our own scripts combine them and fit the constants."}, "caution": "Some of these results are doubtful; see the notes after them.", "structure": {"cell": {"a": 5.356}, "sites": [["Co", "4a", 0, 0, 0], ["Si", "8c", 0.25, 0.25, 0.25]], "relaxed_in": "B3LYP", "starting_structure": "a measured one from the Crystallography Open Database"}, "values": {"bulk_modulus_in_GPa": 178, "shear_modulus_in_GPa": 60, "Young's_modulus_in_GPa": 162}, "notes_on_the_results": {"notes": ["The DFT code strained the relaxed crystal in B3LYP. Its stresses are corrected for a coarse k-mesh by runs of r²SCAN. r²SCAN has next to no gap there, so that correction is rough. With unscreened exchange a metal's shear constants may be further off.", "Elastic constants in GPa (atoms relaxed under strains of about 2%): C₁₁ = 229, C₁₂ = 153, C₄₄ = 82.3.", "A polycrystal, by Hill's mean: bulk modulus 178 GPa, shear modulus 60.2 GPa, Young's modulus 162 GPa, Poisson's ratio 0.35.", "With 729 k-points on the coarse mesh in place of 512, the bulk and shear moduli are 178 and 59.5 GPa, and single strains' stiffnesses move by up to 12%.", "Held at the hybrid's lattice and not its own, and with its atoms relaxed, r²SCAN gives a bulk modulus of 178 GPa and a shear modulus of 75.3 GPa."], "on_the_method": {"caveats": ["With 729 k-points on the coarse mesh in place of 512, the bulk and shear moduli are 178 and 59.5 GPa, and single strains' stiffnesses move by up to 12%."]}}, "run_times": {"this_calculation": ["r²SCAN relaxation in a fixed cell for the elastic constants (3 atoms, 20×20×20 k-mesh, 1 step): 7 s on 4 vCPUs (Intel Xeon).", "r²SCAN relaxation in a fixed cell for the elastic constants, 2 runs (3 atoms, 20×20×20 k-mesh, 4 steps): 13 to 16 s each on 16 vCPUs (AMD EPYC).", "B3LYP relaxation in a fixed cell for the elastic constants, 2 runs (3 atoms, 8×8×8 k-mesh, 4 steps): 42 to 49 s each on 16 vCPUs (AMD EPYC).", "r²SCAN single point for the elastic constants, 6 runs (3 atoms): from 2 s (8×8×8 k-mesh) to 18 s (20×20×20 k-mesh) on 4 vCPUs, summing to 44 s.", "B3LYP single point for the elastic constants, 2 runs (3 atoms, 9×9×9 k-mesh): 54 to 73 s each on 16 vCPUs (AMD EPYC).", "Together these used 69 vCPU-minutes."]}}